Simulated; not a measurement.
{"formula": "CsAg3Se2", "space_group": "C2/m", "property": "Seebeck coefficient against doping and temperature", "of": {"carriers": "electrons"}, "method": {"name": "Boltzmann equation at a constant relaxation time, on r²SCAN's bands with spin–orbit coupling and without rVV10", "program": "The DFT code and BoltzTraP2 26.3.1", "known_error": "In our tests on 18 doped crystals with gaps under 1 eV in r²SCAN, it missed 76 measured coefficients by 24 μV/K in the median, and nine in ten by under 100. Our checks add no k-points between the lines that a note describes, so a value can occasionally be off by several times what they show, above all where many bands cross near an edge, as in a supercell."}, "notes": ["The undoped values hang on the gap, and the coefficient above all on the assumption that electrons and holes have the same relaxation time. At 300 K they hold only for a perfect crystal, since a real one's defects can outnumber so few carriers.", "Each mass is that of one parabolic band with as many electrons and the same conductivity or Seebeck coefficient. Those are of the electrons alone, and count the undoped crystal's own among them.", "The values without an axis are for grains of all orientations side by side. In so low a symmetry the axes are the conductivity's principal ones, which are found anew at each doping and temperature.", "While one sign of carrier conducts, the coefficient depends on how the relaxation time changes with energy, and not on its length. The second set of values has scattering in proportion to the density of states, which in doped crystals missed measurements by more, nearly always falling short, and sometimes had the wrong sign.", "The highest power factor is sought among the dopings of 10¹⁷ to 10²¹ per cm³ that give the coefficient the carriers' own sign, and leave the Fermi level within 0.5 eV of the gap.", "Doping only moves the Fermi level in the static crystal's bands, which is crude at 10²¹ per cm³. Phonon drag and polarons are left out, and whether the crystal can be so doped or so heated isn't calculated.", "The remaining notes are on the crystal's structure and ground state.", "r²SCAN+rVV10 puts Cu's and Ag's filled d levels too high, so such a compound's gap is typically 0.6 to 1.1 eV too narrow, and can close."], "caution": "Some of these results are doubtful; see the notes after them.", "values": {"net_doping_per_cm3": [1e+18, 1e+19, 1e+20, 1e+21], "seebeck_coefficient_microvolt_per_K": {"300 K": [-289, -121, -38, null], "600 K": [-356, -202, null, null], "900 K": [null, -237, null, null]}, "seebeck_coefficient_with_scattering_by_density_of_states_microvolt_per_K": {"300 K": [-234, -73, -8, null], "600 K": [-314, -138, -22, null], "900 K": [-264, -181, null, null]}, "seebeck_coefficient_by_axis_microvolt_per_K": {"best conducting": {"300 K": [-293, -126, -42, null], "600 K": [-386, -211, null, null], "900 K": [null, -264, -121, null]}, "second": {"300 K": [-284, -116, -36, null], "600 K": [-309, -200, null, null], "900 K": [null, -242, null, null]}, "third": {"300 K": [-289, -121, -34, null], "600 K": [-370, -193, null, null], "900 K": [null, -200, null, null]}}, "conductivity_over_relaxation_time_1e18_per_ohm_m_s": {"300 K": [0.13, 1.1, 7.9, null], "600 K": [0.12, 1.0, 7.6, null], "900 K": [null, 0.99, 7.1, null]}, "conductivity_over_relaxation_time_by_axis_1e18_per_ohm_m_s": {"best conducting": {"300 K": [0.13, 1.2, 9.5, null], "600 K": [0.13, 1.1, 9.2, null], "900 K": [null, 1.1, 8.8, null]}, "second": {"300 K": [0.13, 1.1, 7.4, null], "600 K": [0.12, 0.99, 7.1, null], "900 K": [null, 0.94, null, null]}, "third": {"300 K": [0.12, 1.1, 6.7, null], "600 K": [0.11, 0.97, 6.4, null], "900 K": [null, 0.92, 5.9, null]}}, "undoped_seebeck_coefficient_microvolt_per_K": {"300 K": null, "600 K": null, "900 K": null}, "undoped_seebeck_coefficient_with_scattering_by_density_of_states_microvolt_per_K": {"300 K": -819, "600 K": -410, "900 K": -274}, "undoped_seebeck_coefficient_by_axis_microvolt_per_K": {"best conducting": {"300 K": null, "600 K": null, "900 K": null}, "second": {"300 K": null, "600 K": null, "900 K": null}, "third": {"300 K": null, "600 K": null, "900 K": null}}, "undoped_conductivity_over_relaxation_time_1e18_per_ohm_m_s": {"300 K": null, "600 K": null, "900 K": null}, "undoped_conductivity_over_relaxation_time_by_axis_1e18_per_ohm_m_s": {"best conducting": {"300 K": 0.00019, "600 K": 0.055, "900 K": null}, "second": {"300 K": null, "600 K": null, "900 K": null}, "third": {"300 K": null, "600 K": null, "900 K": null}}, "undoped_carriers_of_each_sign_per_cm3": {"300 K": 810000000000000.0, "600 K": 3.1e+17, "900 K": 3e+18}, "fermi_level_above_the_conduction_band_bottom_eV": {"300 K": [-0.02, 0.07, 0.29, null], "600 K": [-0.1, 0.04, 0.27, null], "900 K": [-0.11, -0.01, 0.25, null]}, "conductivity_mass_in_electron_masses": {"300 K": [0.22, 0.25, 0.36, null], "600 K": [0.26, 0.27, 0.37, null], "900 K": [null, 0.31, 0.4, null]}, "seebeck_mass_in_electron_masses": {"300 K": [0.2, 0.21, 0.27, null], "600 K": [0.22, 0.23, null, null], "900 K": [null, 0.25, null, null]}, "highest_power_factor_over_relaxation_time_1e10_W_per_m_K2_s": {"300 K": 1.7, "600 K": null, "900 K": null}, "doping_at_that_power_factor_per_cm3": {"300 K": 8e+18, "600 K": null, "900 K": null}, "seebeck_coefficient_at_that_power_factor_microvolt_per_K": {"300 K": -132, "600 K": null, "900 K": null}, "gap_of_these_bands_eV": 0.5}, "structure": {"cell": {"a": 16.583, "b": 4.377, "c": 9.137, "beta": 112.23}, "sites": [["Cs", "4i", 0.138, 0, 0.0459], ["Ag", "4i", 0.0573, 0, 0.4051], ["Ag", "4i", 0.3112, 0, 0.5573], ["Ag", "4i", 0.4128, 0, 0.3638], ["Se", "4i", 0.1948, 0, 0.6879], ["Se", "4i", 0.4767, 0, 0.776]], "relaxed_in": "r²SCAN+rVV10", "starting_structure": "a measured one from the Crystallography Open Database"}, "ground_state": {"method": "r²SCAN+rVV10", "program": "dft", "energy_above_hull_meV_per_atom": 0, "magnetic_order": "none"}, "notes_on_the_results": {"notes": ["The undoped crystal's own electrons and holes change the coefficient by 10 μV/K or more up to 10¹⁸ per cm³ at 600 K and up to 10¹⁹ at 900 K, and the second set's often at heavier doping and lower temperature too. Those values hang on the gap, and on giving electrons and holes the same relaxation time. r²SCAN usually makes a gap too narrow. HSE06 gives these bands a gap of 0.94 eV.", "The bands have a gap of 0.50 eV, against a gap of 0.52 eV without spin–orbit coupling.", "Within 0.3 eV of their bottom, the conduction bands have minima at Γ (one valley).", "The sums count the calculated bands' states within 1.2 eV of the band edges, with BoltzTraP2's limit on the Fermi function's argument (fd._FD_XMAX) set to 60. For the second set, our script finds the mean squared velocity at each energy in bins of 0.005 meV, on up to eight randomly shifted k-meshes.", "BoltzTraP2 interpolated the bands from 2,003 k-points that symmetry leaves distinct, and misses further points near the edges by about 1 meV. The crystal's lattice planes lie up to 8.5 Å apart, so each k-point near a band edge was put on a line of 16 across the zone, at right angles to those planes. As a check, the sums were repeated with lines of half as many, and with a Fourier series that is smoother from one line to the next, each time with other random shifts. That changes the given tables of Seebeck coefficients and conductivities by 5% or less, with a coefficient's size taken as at least 86 μV/K and at most 500. Any that it changes by over 5%, or doesn't give, is null, as is an axis's coefficient wherever its conductivity is. So is any mass or power factor that rests on one, or itself changes by over 10%, or whose best doping isn't settled.", "A Seebeck coefficient is also null where the Fermi level would lie over 0.5 eV beyond the gap, which wasn't calculated."]}, "run_times": {"this_property": ["r²SCAN single point, 2 runs (12 atoms): 7 s (36 k-points) and 70 s (144 k-points) on 4 vCPUs.", "r²SCAN single point with band energies, 3 runs (12 atoms, 80 k-points): from 18 s (bands at 11 k-points) to 32 s (bands at 142 k-points) on 4 vCPUs (Intel Xeon 6975P-C), summing to 76 s.", "r²SCAN+SOC single point with band energies, 2 runs (12 atoms, 80 k-points): 4 s (bands at 43 k-points) and 5 s (bands at 148 k-points) on one H100 GPU.", "r²SCAN+SOC single point with band energies, 10 runs (12 atoms, 80 k-points): from 48 s (bands at 108 k-points) to 4.5 min (bands at 193 k-points) on 16 vCPUs, summing to 29 min.", "BoltzTraP2, band interpolation and Boltzmann transport, 3 runs (12 atoms, 8 bands): from 12 s (1,011 irreducible k-points) to 22 s (2,003 irreducible k-points) on 4 vCPUs (Intel Xeon), summing to 56 s.", "BoltzTraP2, band interpolation and search for valleys (12 atoms, 8 bands, 267 irreducible k-points): 3 s on 4 vCPUs (Intel Xeon).", "Together these used 7.9 vCPU-hours and 9 s of an H100."]}}